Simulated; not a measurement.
{"material": "amorphous SiO₂/largely crystalline HfO₂ with an oxide layer of 50% Be and 50% Ga", "family": "dipole layers between amorphous silica and largely crystalline hafnia", "design": {"dopant": "Be", "codopant": "Ga", "share": 50}, "added_cations_1e14_per_cm2": {"Be": 3.63, "Ga": 3.63}, "method": "Learned potentials made this structure. NEP89 quenched the two films, and PET-MAD relaxed them, and then, with every mass set to 25 u, melted the middle of the stack at 5000 K, held it at 3200 K for 4.5 ps, cooled it to 1400 K in 9 ps and then to 100 K, and relaxed it. r²SCAN at 500 eV (PAW, Γ point, dipole correction) then relaxed it for up to 12 steps, towards 0.12 eV/Å. Atoms tagged 0 stayed where the potentials put them, and those tagged 2 moved as one body. The undoped stacks' and crystalline oxides' values were calculated beforehand in the DFT code, with the same PAW files. A threshold shift is the vacuum step of a blank, which is the same stack with a layer of HfO₂, less this stack's.", "check_against_measurements": "This method missed its check: for six elements, differences between mean shifts were 0.32 V off, where 0.25 was allowed and predicting no change gives 0.44. That supports a large change's direction, and not its size. The other quantities are unchecked. No measured shift was compared for Be. No measured shift was compared for Ga.", "limits": "There is no silicon channel, gate metal or fixed charge, and the layer was put at the interface by hand. The potentials have no explicit long-range electrostatics. PET-MAD's energies favour large dipoles more than r²SCAN's do, so it probably exaggerates differences between layers. The slab's free faces can set its gap. The melt's height is fixed by an assumed volume for each oxide, which the added thickness mostly repeats.", "note": "This is one small glass. Its step scatters from glass to glass by 0.6 to 1.2 V, depending on the layer, so only the mean of many is a prediction. A state's shares are as the DFT code divides it among the atoms, and another division would give other shares.", "zero_of_the_shifts": "The blank only adds HfO₂ to HfO₂, which should shift nothing, yet its vacuum step lies 0.26 ± 0.05 V from that of the stack with no layer, for an unknown cause. So the zero of these shifts is unsure by about that much, and those from the blank were mostly more negative than the measured ones.", "threshold_shift_of_all_cells_V": {"mean": 0.03, "standard_error": 0.076, "cells": 126, "mean_from_the_stack_with_no_layer": 0.293}, "r2SCAN": {"vacuum_step_hafnia_less_silica_eV": 0.066, "slab_gap_eV": 2.951, "highest_filled_state_shares": {"O": 0.95, "Si": 0.0, "Hf": 0.05, "Be": 0.0, "Ga": 0.0}, "lowest_empty_state_shares": {"O": 0.53, "Si": 0.47, "Hf": 0.0, "Be": 0.0, "Ga": 0.0}, "threshold_shift_V": -1.093, "largest_force_left_eV_per_angstrom": 0.1, "dopants": {"Be": {"effective_coordination_number": 3.12, "oxygen_bond_angstrom": 1.553, "share_of_its_oxygens_on_Si": 0.36, "share_of_its_oxygens_on_Hf": 0.45}, "Ga": {"effective_coordination_number": 4.16, "oxygen_bond_angstrom": 1.872, "share_of_its_oxygens_on_Si": 0.25, "share_of_its_oxygens_on_Hf": 0.62}}, "Si_O_Si_bridges": 40, "oxygens_on_one_Si": 16, "O_O_bonds": 0}, "structure_from_the_learned_potentials": {"cell_angstrom": [10.5, 10.5, 28.0], "elements": "O Si O Si O O O O O O Si O Si O O O O Si O Si O O O Si O O Si O O O O Si Si Si O O Si O Si O O O O O O O Si Si Si O Si O Si Si O Si O O O O Si O Si Si O O O O O O Si O O Hf O O O O O O O Hf O O Hf O O Hf Hf Hf Hf O O O O O Hf O O O O O Hf O Hf Hf Hf O Hf O Hf Hf O O O Hf O Hf Hf O O O O Hf O O O O O O Hf O O Hf O O Hf O O Hf Hf O O O O O O Be Be O O O Ga Be Ga O O O Ga O Ga Be", "tags": "100011000101101101011011100110011111000111001110001001111000010000000100112112122211122211122211212112212121122112112112212212222112221121122211111111111111111111", "positions_angstrom": [[1.565, 3.659, 9.846], [8.499, 0.38, 6.466], [6.005, 5.307, 8.058], [9.253, 5.872, 7.001], [6.499, 2.462, 12.101], [7.033, 3.443, 9.783], [2.183, 1.842, 8.246], [8.112, 10.235, 7.909], [0.698, 2.908, 6.326], [6.796, 8.651, 9.021], [9.8, 2.844, 7.173], [1.367, 4.314, 16.396], [1.018, 2.212, 9.307], [5.594, 0.103, 7.439], [3.09, 10.371, 11.431], [8.768, 1.624, 11.023], [1.512, 9.627, 7.915], [5.55, 8.727, 13.183], [10.091, 1.973, 8.51], [8.077, 7.734, 9.256], [4.351, 4.007, 9.8], [7.318, 10.379, 5.454], [6.534, 0.829, 9.885], [2.981, 3.817, 10.732], [1.046, 0.74, 12.901], [7.854, 5.862, 6.168], [1.434, 7.113, 6.151], [9.192, 2.554, 16.783], [2.842, 8.29, 9.871], [1.994, 0.681, 5.886], [9.397, 4.352, 7.539], [8.514, 8.026, 12.367], [2.075, 1.071, 11.653], [4.584, 3.877, 17.742], [8.221, 4.355, 12.81], [4.283, 4.903, 16.425], [5.011, 2.874, 6.251], [5.503, 6.865, 5.95], [4.252, 7.87, 5.958], [8.461, 7.489, 10.742], [4.796, 8.536, 11.741], [0.948, 1.123, 10.483], [9.069, 6.907, 8.264], [4.816, 9.271, 5.242], [9.258, 9.425, 12.298], [2.901, 5.002, 11.783], [6.816, 3.649, 13.213], [2.5, 8.381, 8.307], [2.096, 2.129, 6.642], [8.59, 2.023, 6.443], [3.22, 8.762, 11.395], [5.71, 4.23, 5.67], [5.738, 3.947, 8.934], [9.478, 5.222, 13.399], [6.691, 2.874, 14.646], [7.271, 2.095, 10.727], [9.266, 6.836, 13.115], [1.685, 7.072, 7.771], [0.053, 6.23, 6.033], [9.991, 10.393, 6.16], [1.025, 9.971, 6.385], [5.672, 4.787, 13.242], [6.66, 10.376, 8.621], [6.28, 5.552, 6.457], [3.852, 8.416, 7.425], [5.303, 1.534, 5.369], [3.381, 3.003, 6.217], [5.571, 2.79, 7.795], [1.128, 8.597, 5.556], [2.998, 2.388, 11.549], [5.718, 0.02, 5.816], [2.946, 6.941, 5.466], [2.499, 7.547, 16.646], [8.04, 4.245, 17.46], [6.448, 9.234, 20.938], [8.134, 5.376, 19.167], [10.163, 0.15, 17.166], [6.446, 3.987, 20.939], [1.494, 9.446, 15.088], [8.199, 3.661, 22.75], [8.198, 8.912, 22.751], [4.696, 5.101, 21.233], [6.972, 5.867, 16.979], [1.237, 0.137, 19.074], [9.877, 1.604, 18.624], [9.947, 9.235, 20.934], [1.205, 1.218, 22.698], [8.197, 10.35, 21.224], [2.936, 6.684, 18.489], [6.36, 1.685, 18.675], [6.503, 6.902, 18.542], [9.95, 1.26, 20.743], [4.699, 1.218, 22.697], [2.945, 3.988, 20.94], [4.554, 7.865, 18.621], [1.06, 1.478, 15.36], [4.699, 10.349, 21.225], [4.797, 0.189, 19.148], [1.196, 3.659, 22.758], [10.007, 8.088, 17.082], [7.009, 8.08, 12.944], [6.448, 6.511, 20.748], [2.947, 7.765, 22.329], [1.363, 5.321, 19.031], [2.947, 2.512, 22.325], [4.126, 4.792, 14.45], [9.948, 2.514, 22.326], [4.607, 8.001, 14.32], [2.652, 7.846, 14.539], [1.193, 8.912, 22.752], [1.197, 5.099, 21.232], [9.998, 6.755, 18.674], [5.939, 0.721, 16.842], [2.95, 1.265, 20.737], [9.472, 4.99, 14.993], [2.935, 1.378, 18.651], [4.693, 3.659, 22.753], [8.401, 9.324, 17.433], [6.731, 0.904, 14.955], [9.951, 3.984, 20.938], [8.19, 1.222, 22.695], [1.299, 7.896, 18.882], [1.204, 6.471, 22.701], [1.196, 10.351, 21.224], [6.483, 8.633, 17.282], [2.952, 6.515, 20.745], [2.946, 9.239, 20.943], [9.947, 6.51, 20.748], [8.199, 6.47, 22.703], [8.851, 1.424, 13.937], [1.294, 9.265, 17.316], [6.446, 1.261, 20.739], [4.699, 8.908, 22.751], [6.448, 7.762, 22.33], [3.315, 3.078, 14.314], [8.277, 7.866, 18.93], [9.948, 7.767, 22.327], [2.445, 5.903, 14.13], [9.948, 5.118, 17.476], [6.446, 2.513, 22.323], [8.199, 5.1, 21.23], [4.698, 6.468, 22.707], [8.209, 10.294, 15.667], [4.592, 2.711, 19.089], [4.539, 5.211, 18.872], [6.153, 3.377, 17.432], [3.141, 10.253, 17.299], [1.777, 5.302, 12.767], [1.348, 0.304, 14.398], [2.31, 8.154, 12.565], [5.753, 10.258, 13.703], [0.362, 4.831, 12.714], [9.679, 1.26, 15.58], [0.005, 4.878, 16.032], [4.892, 9.548, 17.662], [8.144, 2.729, 18.976], [8.141, 0.163, 18.953], [1.08, 2.684, 18.528], [2.2, 2.866, 15.706], [3.393, 2.709, 17.144], [9.555, 0.719, 12.409], [0.982, 4.187, 17.968]]}, "structure_after_r2SCAN": {"cell_angstrom": [10.5, 10.5, 28.0], "elements": "O Si O Si O O O O O O Si O Si O O O O Si O Si O O O Si O O Si O O O O Si Si Si O O Si O Si O O O O O O O Si Si Si O Si O Si Si O Si O O O O Si O Si Si O O O O O O Si O O Hf O O O O O O O Hf O O Hf O O Hf Hf Hf Hf O O O O O Hf O O O O O Hf O Hf Hf Hf O Hf O Hf Hf O O O Hf O Hf Hf O O O O Hf O O O O O O Hf O O Hf O O Hf O O Hf Hf O O O O O O Be Be O O O Ga Be Ga O O O Ga O Ga Be", "tags": "100011000101101101011011100110011111000111001110001001111000010000000100112112122211122211122211212112212121122112112112212212222112221121122211111111111111111111", "positions_angstrom": [[1.547, 3.67, 9.815], [8.499, 0.38, 6.466], [6.005, 5.307, 8.058], [9.253, 5.872, 7.001], [6.532, 2.432, 12.102], [7.025, 3.438, 9.783], [2.183, 1.842, 8.246], [8.112, 10.235, 7.909], [0.698, 2.908, 6.326], [6.799, 8.658, 9.023], [9.8, 2.844, 7.173], [1.419, 4.287, 16.257], [1.015, 2.216, 9.299], [5.594, 0.103, 7.439], [3.192, 10.4, 11.303], [8.783, 1.604, 10.954], [1.512, 9.627, 7.915], [5.593, 8.686, 13.156], [10.091, 1.973, 8.51], [8.059, 7.711, 9.259], [4.339, 4.016, 9.762], [7.318, 10.379, 5.454], [6.523, 0.832, 9.878], [2.97, 3.835, 10.691], [1.12, 0.663, 12.822], [7.854, 5.862, 6.168], [1.434, 7.113, 6.151], [9.218, 2.502, 16.632], [2.872, 8.274, 9.853], [1.994, 0.681, 5.886], [9.397, 4.352, 7.539], [8.546, 7.984, 12.342], [2.13, 1.05, 11.587], [4.633, 3.836, 17.663], [8.25, 4.355, 12.717], [4.285, 4.92, 16.389], [5.011, 2.874, 6.251], [5.503, 6.865, 5.95], [4.252, 7.87, 5.958], [8.418, 7.426, 10.737], [4.857, 8.519, 11.698], [0.967, 1.104, 10.448], [9.069, 6.907, 8.264], [4.816, 9.271, 5.242], [9.284, 9.385, 12.198], [2.895, 5.045, 11.705], [6.863, 3.652, 13.183], [2.5, 8.381, 8.307], [2.096, 2.129, 6.642], [8.59, 2.023, 6.443], [3.289, 8.786, 11.349], [5.71, 4.23, 5.67], [5.738, 3.947, 8.934], [9.503, 5.19, 13.351], [6.804, 2.893, 14.62], [7.281, 2.085, 10.713], [9.334, 6.812, 13.079], [1.685, 7.072, 7.771], [0.053, 6.23, 6.033], [9.991, 10.393, 6.16], [1.025, 9.971, 6.385], [5.719, 4.787, 13.196], [6.66, 10.376, 8.621], [6.28, 5.552, 6.457], [3.852, 8.416, 7.425], [5.303, 1.534, 5.369], [3.381, 3.003, 6.217], [5.571, 2.79, 7.795], [1.128, 8.597, 5.556], [2.994, 2.406, 11.499], [5.718, 0.02, 5.816], [2.946, 6.941, 5.466], [2.555, 7.511, 16.529], [8.079, 4.218, 17.282], [6.511, 9.189, 20.791], [8.159, 5.347, 19.006], [10.216, 0.117, 17.027], [6.508, 3.942, 20.792], [1.513, 9.432, 15.006], [8.261, 3.616, 22.603], [8.261, 8.868, 22.604], [4.759, 5.057, 21.086], [7.029, 5.857, 16.814], [1.302, 0.088, 18.927], [9.919, 1.58, 18.489], [10.009, 9.191, 20.788], [1.267, 1.174, 22.551], [8.259, 10.305, 21.078], [3.008, 6.623, 18.355], [6.432, 1.659, 18.55], [6.574, 6.861, 18.406], [10.013, 1.216, 20.597], [4.761, 1.174, 22.55], [3.007, 3.944, 20.793], [4.613, 7.815, 18.475], [1.143, 1.475, 15.236], [4.761, 10.304, 21.079], [4.869, 0.144, 18.998], [1.258, 3.614, 22.611], [10.075, 8.044, 16.947], [7.058, 8.042, 12.956], [6.51, 6.467, 20.601], [3.009, 7.72, 22.182], [1.444, 5.264, 18.891], [3.009, 2.467, 22.178], [4.178, 4.875, 14.411], [10.01, 2.47, 22.179], [4.641, 7.919, 14.257], [2.668, 7.852, 14.48], [1.255, 8.867, 22.605], [1.26, 5.055, 21.085], [10.059, 6.713, 18.535], [6.038, 0.708, 16.709], [3.012, 1.22, 20.591], [9.452, 4.943, 14.943], [2.996, 1.335, 18.512], [4.756, 3.614, 22.606], [8.456, 9.282, 17.284], [6.815, 0.891, 14.849], [10.013, 3.939, 20.792], [8.253, 1.177, 22.548], [1.364, 7.84, 18.754], [1.266, 6.427, 22.555], [1.258, 10.307, 21.078], [6.543, 8.608, 17.152], [3.014, 6.47, 20.598], [3.008, 9.195, 20.796], [10.009, 6.466, 20.601], [8.262, 6.426, 22.556], [8.936, 1.417, 13.817], [1.343, 9.232, 17.222], [6.508, 1.217, 20.592], [4.761, 8.864, 22.604], [6.511, 7.718, 22.183], [3.409, 3.156, 14.211], [8.347, 7.838, 18.781], [10.01, 7.722, 22.18], [2.454, 5.92, 14.054], [10.018, 5.041, 17.388], [6.508, 2.469, 22.176], [8.262, 5.056, 21.083], [4.76, 6.424, 22.56], [8.274, 10.236, 15.49], [4.639, 2.662, 18.982], [4.618, 5.163, 18.79], [6.195, 3.362, 17.332], [3.209, 10.211, 17.153], [1.798, 5.282, 12.734], [1.416, 0.281, 14.32], [2.35, 8.223, 12.507], [5.765, 10.221, 13.66], [0.396, 4.771, 12.702], [9.76, 1.223, 15.453], [0.04, 4.807, 15.934], [4.947, 9.498, 17.525], [8.208, 2.708, 18.834], [8.207, 0.132, 18.8], [1.135, 2.638, 18.367], [2.283, 2.856, 15.585], [3.473, 2.668, 17.014], [9.611, 0.673, 12.304], [1.036, 4.147, 17.837]]}, "run_times": ["melt and quench of 2 cells with the learned potential PET-MAD, 64 runs (162 atoms): 2,162 to 5,181 s each on 4 vCPUs (AMD EPYC, Intel Xeon).", "r²SCAN relaxation, 127 runs (162 atoms): 99 to 544 s each on 16 vCPUs (AMD EPYC, Intel Xeon).", "HSE06 single point, 4 runs (162 atoms): 390 to 727 s each on 16 vCPUs (AMD EPYC, Intel Xeon)."]}